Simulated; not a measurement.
{"formula": "Cs2HgSn3S8", "space_group": "P2_12_12_1", "property": "relaxed structure and ground state", "method": {"name": "optB86b-vdW", "program": "VASP 6.6.1", "in_general": "The crystal is relaxed with density functional theory in VASP, a plane-wave PAW code, using optB86b-vdW, a nonlocal van der Waals functional, with spin. DFT starts from a learned potential's guess (PET-MAD or PET-OMat) where that lies near the starting structure, and from the starting structure too where the guess goes far. A few collinear magnetic orders are tried wherever a moment survives, and the relaxation keeps the starting symmetry unless such an order lowers it. All this is at 0 K, for perfectly ordered crystals, without zero-point energy, spin–orbit coupling or a Hubbard U. VASP gives the energies, forces and stresses, and our own optimiser moves the atoms and the cell, with the stress corrected for the finite cutoff."}, "structure": {"cell": {"a": 7.676, "b": 12.154, "c": 18.028}, "sites": [["Cs", "4a", 0.235, 0.183, 0.1607], ["Cs", "4a", 0.2492, 0.1279, 0.5504], ["Hg", "4a", 0.0221, 0.9965, 0.3487], ["Sn", "4a", 0.0128, 0.4787, 0.6528], ["Sn", "4a", 0.2308, 0.4216, 0.9842], ["Sn", "4a", 0.2385, 0.4475, 0.3221], ["S", "4a", 0.0101, 0.1036, 0.7386], ["S", "4a", -0.0007, 0.6163, 0.5513], ["S", "4a", 0.0257, 0.8799, 0.2279], ["S", "4a", 0.036, 0.866, 0.4607], ["S", "4a", 0.233, 0.8597, 0.8533], ["S", "4a", 0.2335, 0.6315, 0.161], ["S", "4a", 0.2341, 0.6183, 0.9515], ["S", "4a", 0.2445, 0.6441, 0.3562]], "relaxed_in": "optB86b-vdW", "starting_structure": "a measured one from the Crystallography Open Database", "before_relaxation": {"space_group": "P2_12_12_1", "cell": {"a": 7.667, "b": 12.341, "c": 17.901}, "sites": [["Cs", "4a", 0.2379, 0.1837, 0.1593], ["Cs", "4a", 0.2458, 0.1368, 0.5541], ["Hg", "4a", 0.0301, 0.9951, 0.3503], ["Sn", "4a", 0.0148, 0.4811, 0.6516], ["Sn", "4a", 0.231, 0.4269, 0.9842], ["Sn", "4a", 0.2344, 0.4534, 0.3196], ["S", "4a", 0.0041, 0.0988, 0.7388], ["S", "4a", 0.0041, 0.6121, 0.5509], ["S", "4a", 0.0246, 0.8854, 0.2294], ["S", "4a", 0.0326, 0.871, 0.4628], ["S", "4a", 0.2288, 0.8666, 0.854], ["S", "4a", 0.231, 0.6222, 0.1593], ["S", "4a", 0.2383, 0.6161, 0.9473], ["S", "4a", 0.2402, 0.6425, 0.3586]]}}, "values": {"volume_Å3_per_atom": 30.03, "density_g_per_cm3": 4.26, "formation_energy_eV_per_atom": -0.661, "band_gap_eV": 1.47, "least_direct_gap_eV": 1.47, "magnetic_order": "none"}, "measured": ["Measured at an unlisted temperature: a = 7.667 Å, b = 12.341 Å and c = 17.901 Å (Morris et al., Chemistry of Materials, 2013; COD 4001814). The relaxed volume is 0.7% smaller. In the measured cell, the relaxed fractional coordinates put every atom within 0.14 Å of its measured place."], "notes_on_the_results": {"notes": ["Relaxed Cs₂HgSn₃S₈: space group P2_12_12_1, 56 atoms in the primitive cell, 30.03 Å³ per atom, 4.26 g/cm³", "Neighbours: Cs1 has 11 S at 3.52 to 4.30 Å, 1 Cs at 4.27 Å, 2 Hg at 4.29 and 4.39 Å and 4 Sn at 4.31 to 4.55 Å [1 more S at 4.86 Å]. Cs2 has 9 S at 3.54 to 3.98 Å. Hg has 4 S (1 at 2.56, 2 at 2.57 and 1 at 2.60 Å) [HgS₄ tetrahedron, angles 97 to 119°]. Sn1, Sn2 and Sn3 have 4 S at 2.37 to 2.48 Å [SnS₄ tetrahedron, angles 94 to 118°]. S1, S2 and S7 have 2 Sn at 2.44 to 2.48 Å (85 to 102° apart) and 3 Cs at 3.56 to 4.30 Å. S3 has 1 Sn at 2.37 Å, 1 Hg at 2.60 Å (Sn–S–Hg 97°) and 3 Cs (1 at 3.64, 1 at 3.71 and 1 at 4.20 Å). S4 has 1 Sn at 2.37 Å, 1 Hg at 2.57 Å (Sn–S–Hg 97°) and 3 Cs (1 at 3.75, 1 at 3.93 and 1 at 4.06 Å). S5 has 1 Sn at 2.38 Å, 1 Hg at 2.57 Å (Sn–S–Hg 100°) and 2 Cs at 3.52 and 3.56 Å. S6 has 1 Sn at 2.37 Å, 1 Hg at 2.56 Å (Sn–S–Hg 105°) and 1 Cs at 3.54 Å. S8 has 2 Sn at 2.45 and 2.47 Å (85° apart) and 2 Cs at 3.72 and 4.04 Å. The shortest Sn–Sn distance is 3.34 Å and Hg–Sn 3.70 Å.", "Formation energy: −0.661 eV per atom, from bcc Cs (space group Im-3m), β-Hg (space group I4/mmm; optB86b-vdW puts this form 20 meV per atom lower than α-Hg), white Sn (space group I4_1/amd; optB86b-vdW puts this form 23 meV per atom lower than grey Sn) and orthorhombic S₈ (space group Fddd).", "Magnetism: no moments survive from a start with parallel spins.", "Band gap (optB86b-vdW): 1.47 eV, direct, at Γ."]}, "run_times": {"this_calculation": ["The learned potential PET-MAD, first guess at the structure, which DFT may not use (56 atoms): 11 s on 4 vCPUs (Intel Xeon).", "VASP, optB86b-vdW single point, 2 runs (56 atoms): 16 min (4 k-points, spin-polarised, light settings) and 16 min (12 k-points) on 32 vCPUs.", "The learned potential PET-OMat, finite-difference Hessian to precondition DFT's relaxation (56 atoms): 15 s on 4 vCPUs (Intel Xeon).", "VASP, optB86b-vdW relaxation (56 atoms, 4 k-points, 6 steps): 57 min on 32 vCPUs (AMD EPYC).", "VASP, optB86b-vdW single point with band energies (56 atoms, 8 k-points, bands at 39 k-points): 88 min on 32 vCPUs (AMD EPYC).", "Together these used 94 vCPU-hours."]}}